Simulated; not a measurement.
{"formula": "PbMoP2O8", "space_group": "C2/c", "property": "band gap", "method": {"name": "HSE06, without phonons or spin–orbit coupling", "program": "dft", "known_error": "In our one test on a magnet of a 4d or 5d metal HSE06's gap was about 2 eV wider than the measured one, and in 44 magnetic insulators of 3d metals it missed by 0.7 eV on average."}, "notes": ["Whether the gap is direct is judged in the zone of the magnetic cell, which is twice as large as the crystal's primitive cell and folds its bands.", "Spin–orbit coupling, which is left out, may narrow this gap.", "In our tests on 186 insulators with lead, it took 0.3 eV off the gap in the median, and up to 1.4.", "An atomic sphere holds only a third to three quarters of a 4d or 5d ion's spin.", "The remaining notes are on the crystal's structure and ground state.", "The gap in r²SCAN+U may be too narrow, but a U on Mo or W can also open a gap in a crystal that is really a metal.", "r²SCAN+U can choose the wrong magnetic order, or give one to a crystal that really has none."], "caution": "Some of these results are doubtful; see the notes after them.", "values": {"band_gap_eV": 1.87, "gap_type": "indirect, but nearly direct", "least_direct_gap_eV": 1.89, "band_gap_with_spin_orbit_eV": null, "sizes_of_the_largest_moments_within_atomic_spheres_μB": {"Mo": 1.01, "O": 0.25}}, "structure": {"cell": {"a": 14.164, "b": 14.269, "c": 6.597, "beta": 102.2}, "sites": [["Pb", "8f", 0.1258, 0.1155, 0.4587], ["Mo", "8f", 0.1332, 0.3582, 0.814], ["P", "8f", 0.1126, 0.4039, 0.3034], ["P", "8f", 0.1269, 0.1345, 0.963], ["O", "4e", 0, 0.4252, 0.25], ["O", "4e", 0, 0.6299, 0.25], ["O", "8f", 0.0447, 0.1342, 0.0824], ["O", "8f", 0.1194, 0.215, 0.8036], ["O", "8f", 0.1276, 0.0444, 0.8372], ["O", "8f", 0.1365, 0.3446, 0.4992], ["O", "8f", 0.1382, 0.3489, 0.1267], ["O", "8f", 0.1596, 0.4992, 0.3327], ["O", "8f", 0.22, 0.1488, 0.1321]], "relaxed_in": "r²SCAN+U (U = 2.7 eV on Mo)", "starting_structure": "a measured one from the Crystallography Open Database"}, "ground_state": {"method": "r²SCAN+U", "program": "dft", "energy_above_hull_meV_per_atom": 0, "band_gap_eV": 1.33, "band_gap_with_spin_orbit_eV": 1.33, "magnetic_order": "antiferromagnetic"}, "notes_on_the_results": {"notes": ["HSE06 can hold up moments and open a false gap in a compound of a 4d or 5d metal that is really a metal, as many ruthenates and molybdates are.", "HSE06 with spin–orbit coupling isn't set up here for magnets. The change that the coupling makes in r²SCAN+U would leave a gap of 1.87 eV, but what it does to this partly filled shell there needn't hold in HSE06."]}, "run_times": {"this_property": ["HSE06 single point with band energies (96 atoms, 4 k-points, bands at 1 k-point, spin-polarised): 2.2 min on 32 vCPUs (AMD EPYC)."]}}